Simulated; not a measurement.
{"formula": "Sc2ZrO", "space_group": "Cmmm", "property": "relaxed structure and formation energy", "method": {"name": "r²SCAN", "program": "dft", "known_error": "On compounds other than oxides and halides in our tests, it missed measured formation enthalpies by 0.06 eV per atom and volumes by 1.6% on average. Its competing phases and elements may have used any of our builds. Put on one zero, their energies agreed within 0.13 meV per atom in nine of ten, but about one magnetic run in fifty ended in another state."}, "notes": ["A learned potential took the relaxation's first steps, and DFT finished it. No distortion of lower symmetry was looked for, except any that an order of spins or orbitals brings, so the crystal may be unstable against one.", "The hull is built from a list of measured and predicted phases of these elements, in the same method. Most of those were relaxed by a learned potential and then loosely by DFT, which in a few left the potential's cell as it was.", "In our tests the cohesive energies of 22 transition metals missed by 0.4 eV per atom on average, and a compound carries its elements' errors in proportion.", "The states at the Fermi level are averaged over about 0.1 eV.", "A label such as Zr1 counts that element's sites, in the structure's order.", "The formation energy is relative to hcp Sc (ferromagnetic in r²SCAN, unlike the real metal; the moments lower that metal by about 40 meV per Sc atom), ω-Zr (lower in r²SCAN than its usual form) and O₂ molecules."], "structure": {"cell": {"a": 5.199, "b": 8.727, "c": 6.297}, "sites": [["Sc", "8n", 0, 0.332, 0.2467], ["Zr", "2a", 0, 0, 0], ["Zr", "2d", 0, 0, 0.5], ["O", "4e", 0.25, 0.25, 0]], "relaxed_in": "r²SCAN", "before_relaxation": {"source": "a calculated one from the Alexandria database", "space_group": "Cmmm", "cell": {"a": 5.223, "b": 8.734, "c": 6.305}, "sites": [["Sc", "8n", 0, 0.3325, 0.2482], ["Zr", "2a", 0, 0, 0], ["Zr", "2d", 0, 0, 0.5], ["O", "4e", 0.25, 0.25, 0]]}}, "values": {"formation_energy_eV_per_atom": -1.524, "energy_above_hull_meV_per_atom": 89, "cohesive_energy_eV_per_atom": 5.67, "band_gap_eV": 0.0, "states_at_fermi_level_per_eV_per_atom": 0.78, "unenhanced_sommerfeld_coefficient_mJ_per_K2_per_mol_of_atoms": 1.84, "density_g_per_cm3": 4.58, "volume_Å3_per_atom": 17.86, "magnetic_order": "none", "dimensions_of_bonding": 3, "is_polar": false, "nearest_neighbours_Å": {"Sc–O": 2.15, "Zr–O": 2.54, "Zr–Zr": 3.15}, "neighbours": {"Sc": "2 O at 2.15 Å (74° apart), 5 Sc at 2.93 to 3.19 Å and 6 Zr at 3.29 to 3.38 Å", "Zr1": "4 O at 2.54 Å, 2 Zr at 3.15 Å and 12 Sc (4 at 3.29 and 8 at 3.36 Å)", "Zr2": "2 Zr at 3.15 Å and 12 Sc (4 at 3.31 and 8 at 3.38 Å)", "O": "4 Sc at 2.15 Å and 2 Zr at 2.54 Å [OSc₄Zr₂ octahedron]"}, "lowest_mixture_of_other_formulas": [{"formula": "Sc2O3", "space_group": "Ia-3", "share_of_atoms": 0.417, "formation_energy_eV_per_atom": -3.857, "structure_is_from": "the Materials Project"}, {"formula": "Sc", "share_of_atoms": 0.302}, {"formula": "ScZr8", "space_group": "P6/mmm", "share_of_atoms": 0.281, "formation_energy_eV_per_atom": -0.02, "structure_is_by_analogy": true}], "energy_above_that_mixture_meV_per_atom": 89}, "notes_on_the_results": {"notes": ["Through its 4 O, Zr1 shares corners with 4 Zr (Zr–O–Zr 180°). That count leaves out Sc.", "Another structure of this formula, one from Alexandria in space group P6_3/mmc, lies 56 meV per atom below the crystal. That structure has a formation energy of −1.580 eV per atom and 17.4 Å³ per atom, and is listed with 8 atoms in its primitive cell. On its own mesh of k-points, that structure's gap is zero in r²SCAN (a full calculation may find another magnetic order, and a gap that differs by about 1 eV).", "No lower state came from starting with parallel or opposed spins."]}, "run_times": {"relaxation_and_ground_state": ["The learned potential PET-MAD, first guess at the structure, which DFT may not use (8 atoms): 9 s on 4 vCPUs (AMD EPYC).", "r²SCAN single point, 13 runs (8 atoms): from 8 s (240 k-points, light settings) to 21 s (240 k-points, spin-polarised, light settings) on 4 vCPUs (AMD EPYC), summing to 3.1 min.", "r²SCAN single point, 6 runs (16 atoms, spin-polarised, light settings): from 9 s (128 k-points) to 20 s (120 k-points) on 16 vCPUs (AMD EPYC), summing to 80 s.", "r²SCAN relaxation (8 atoms, 240 k-points, 5 steps): 5 s on 16 vCPUs (AMD EPYC).", "r²SCAN single point with band energies (8 atoms, 360 k-points, bands at 246 k-points): 8 s on 16 vCPUs (AMD EPYC).", "Together these used 38 vCPU-minutes."]}}